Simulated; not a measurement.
{"formula": "Ta2MnCo9", "space_group": "P4/mmm", "property": "orbital make-up of the electronic states", "method": {"name": "r²SCAN, with Löwdin's projections of the states", "program": "our DFT code", "known_error": "In our tests on 61 crystals, our DFT code and VASP agreed within 0.05 eV on a centre and 1 point on a share nine times in ten, but another choice of orbitals often changes a share by 10 to 60% of itself, and typically moves a centre by 0.1 eV, or by 0.3 for an early metal's d and 0.7 for a metal's p."}, "notes": ["Our DFT code projects the states on free atoms' orbitals, made orthogonal by Löwdin's method, and our own script averages over energy, so counts and shares are approximate.", "A shell's centre is the mean energy of the middle 80% of its filled states, over all its element's atoms, and its marks are the means around their 10% and 90% points. Its count includes its share of the bonds, so a formally empty shell has one too.", "Energies are from the Fermi level, and states are counted down to −12 eV, or −17 for Ta 5d. A shell may have gaps between its marks, so its centre is a mean and needn't be a level. Weight in a distant band can pull a mark far out, and the centre too.", "Densities of states are of both spins, and are converged to about 5%, except beside narrow peaks and in dips. Those at the Fermi level are averaged over about 0.1 eV, so beside a steep edge they take in its tail.", "The rest of the states lies in shells that aren't named, such as most elements' outer s, or in no orbital, as between the atoms. Most metals' empty p shells aren't projected on, so their neighbours' counts and shares take in part of that weight.", "These states are calculated without spin–orbit coupling, which would split Ta 5d.", "The remaining notes are on the crystal's structure and ground state.", "r²SCAN puts the magnetic metals Cr, Fe and Co too low in energy beside many of their compounds, so one that has been made can seem unstable, most of all where that element is among its competing phases.", "r²SCAN can give a metal moments that are too large, or that the real one lacks, and can choose the wrong order."], "values": {"filled_shells": {"Ta 5d": {"electrons_per_atom": 4.1, "centre_eV": -3.42, "lower_mark_eV": -5.3, "upper_mark_eV": -1.2}, "Mn 3d": {"electrons_per_atom": 5.8, "centre_eV": -2.26, "lower_mark_eV": -4.6, "upper_mark_eV": -0.7}, "Co 3d": {"electrons_per_atom": 7.8, "centre_eV": -2.33, "lower_mark_eV": -4.3, "upper_mark_eV": -0.7}}, "states_at_the_fermi_level_per_eV_per_atom": 0.71, "mean_states_per_eV_per_atom_in_ranges_from_the_fermi_level": {"−1.5 to 0 eV": 1.42, "−0.3 to 0 eV": 0.79, "0 to 0.3 eV": 0.56, "0 to 1.5 eV": 0.79}, "shares_at_the_fermi_level_percent": {"Co 3d": 78, "Mn 3d": 7, "Ta 5d": 5, "the rest": 10}, "states_at_the_fermi_level_per_eV_per_atom_of_its_element": {"Ta 5d": 0.22, "Mn 3d": 0.63, "Co 3d": 0.74}}, "structure": {"cell": {"a": 3.593, "c": 11.035}, "sites": [["Ta", "2g", 0, 0, 0.3372], ["Mn", "1a", 0, 0, 0], ["Co", "1c", 0.5, 0.5, 0], ["Co", "2e", 0, 0.5, 0.5], ["Co", "2h", 0.5, 0.5, 0.3351], ["Co", "4i", 0, 0.5, 0.1632]], "relaxed_in": "r²SCAN", "starting_structure": "a calculated one from the Alexandria database"}, "ground_state": {"method": "r²SCAN", "program": "our DFT code", "energy_above_hull_meV_per_atom": 110, "magnetic_order": "ferromagnetic"}, "notes_on_the_results": {"notes": ["Within 1.5 eV of the Fermi level the density of states, per eV and atom and averaged over about 0.1 eV, is highest (1.94) at −1.00 eV. Within 1.5 eV of the Fermi level it is lowest (0.50) at +0.20 eV."]}, "run_times": {"this_property": ["Our DFT code, r²SCAN single point with density of states (12 atoms, 400 k-points, 1,944-point k-mesh for the density of states, spin-polarised): 2.9 min on 16 vCPUs (Intel Xeon)."]}}